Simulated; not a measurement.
{"formula": "C22H26O6S", "space_group": "Amm2", "property": "refractive index and optical absorption", "method": {"name": "r²SCAN+rVV10 by independent particles, moved to HSE06's gap, without excitons, local fields, phonons or spin–orbit coupling", "program": "dft", "known_error": "In our tests on three crystals of molecules or rare-gas atoms the refractive index was 6 to 9% too high, partly because their relaxed cells are denser than the measured ones."}, "notes": ["Local fields, which are strong in a molecule or a molecular ion, would lower the index most along its bonds, and can halve the birefringence, though they hardly changed a carbonate's.", "The onsets rest on HSE06's gap, which is too narrow in such crystals, and leave out excitons, which lower a real edge and so take back much of that error, or reverse it. In our two tests, that gap lay 0.3 and 0.4 eV above the measured edge of absorption.", "Coordinates of k are in the reciprocal axes of the conventional cell.", "The remaining notes are on the crystal's structure and ground state.", "In a crystal of molecules, the gap in r²SCAN+rVV10 was typically 35 to 45% narrower than by G₀W₀ in our tests."], "caution": "The crystal's structure or ground state is in some doubt; see the notes after the results.", "values": {"refractive_index_at_long_wavelengths": 1.74, "electronic_permittivity": 3.01, "refractive_index_at_589_nm": 1.79, "refractive_index_at_589_nm_by_polarisation": {"along a": 1.92, "along b": 1.73, "along c": 1.73}, "birefringence_at_long_wavelengths": 0.148, "birefringence_at_589_nm": 0.191, "abbe_number": 16, "onset_of_direct_absorption_at_1_per_μm_eV": 3.95, "onset_above_band_gap_eV": 0.13, "onset_of_direct_absorption_at_10_per_μm_eV": 3.95, "direct_absorption_at_589_nm_per_μm": 0, "efficiency_of_an_ideal_solar_cell_0.5_μm_thick_by_direct_absorption_percent": 0.0}, "structure": {"cell": {"a": 20.183, "b": 10.602, "c": 4.952}, "sites": [["C", "4c", 0.069, 0, -0.0256], ["C", "4c", 0.1764, 0, 0.3227], ["C", "4c", 0.2316, 0, 0.5], ["C", "4c", 0.2805, 0, 0.6408], ["C", "4c", 0.3413, 0, 0.8011], ["C", "8f", 0.0951, 0.1146, 0.0605], ["C", "8f", 0.1491, 0.1143, 0.2328], ["C", "8f", 0.3451, 0.1183, 0.9771], ["H", "4c", 0.4358, 0, 0.708], ["H", "8f", 0.0727, 0.2025, -0.0041], ["H", "8f", 0.1707, 0.2024, 0.3004], ["H", "8f", 0.3034, 0.1214, 0.1171], ["H", "8f", 0.3444, 0.2029, 0.8519], ["H", "8f", 0.3906, 0.1151, 0.0966], ["H", "8f", 0.4629, 0.1932, 0.6237], ["O", "4c", 0.3946, 0, 0.6071], ["O", "4d", 0, 0.1182, 0.6094], ["O", "4e", 0.5, 0.1738, 0.7394], ["S", "2a", 0, 0, 0.7547]], "relaxed_in": "r²SCAN+rVV10", "starting_structure": "a measured one from the Crystallography Open Database"}, "ground_state": {"method": "r²SCAN+rVV10", "program": "dft", "energy_above_hull_meV_per_atom": 238, "magnetic_order": "none"}, "notes_on_the_results": {"notes": ["Every transition is moved up by 0.69 eV, which makes the least direct gap 3.95 eV, as in HSE06. The band gap in HSE06 is 3.82 eV, and without phonons nothing is absorbed between the two.", "The transition across r²SCAN+rVV10's least direct gap, at a point near k = (0.17, 0.11, 0.53), is allowed: its Kane energy 2|p|²/m is 1.63 eV, as a mean over polarisations (4.9 along a, 0.00 along b and 0.00 along c).", "Some polarisation reaches 1 per μm at 3.95 eV, and at 4.48 eV all of them do, a spread of 0.53 eV. By axis, it is first reached at 3.95 eV along a, 4.48 eV along b and 4.27 eV along c.", "Up to 11 eV, the mean ε₂, smoothed by 0.1 eV, has 5 peaks, of which the lowest in energy and the most prominent are 3.5 at 4.2 eV, 2.0 at 5.0 eV, 2.8 at 5.5 eV and 2.5 at 7.6 eV.", "The remaining notes are on the crystal's structure and ground state.", "The crystal's relaxation moved far from the starting structure."]}, "run_times": {"this_property": ["HSE06 single point with band energies (55 atoms, 12 k-points, bands at 4 k-points): 39 s on 16 vCPUs (AMD EPYC).", "r²SCAN+rVV10 single point with independent-particle optics (55 atoms, 40 k-points, 20-point k-mesh for the optics, 208 bands, k·p interpolation between the k-points): 38 s on 16 vCPUs (AMD EPYC).", "r²SCAN+rVV10 single point with independent-particle optics (55 atoms, 40 k-points, 1 k-point for the optics, 77 empty bands): 36 s on 16 vCPUs (AMD EPYC).", "Together these used 30 vCPU-minutes."]}}